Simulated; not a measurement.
{"formula": "Ba2Cd(BO3)2", "space_group": "C2/m", "property": "refractive index and optical absorption", "method": {"name": "r²SCAN by independent particles, moved to HSE06's gap, without excitons, local fields, phonons or spin–orbit coupling", "program": "dft", "known_error": "In our tests on 54 crystals with direct gaps over 1.2 eV, it missed the refractive index measured below the gap by 3% on average, while Abbe numbers were about a quarter too high, and absorption near the edge was often only half the measured."}, "notes": ["The remaining notes are on the crystal's structure and ground state.", "The gap in r²SCAN is typically 20 to 30% too narrow, by our tests."], "values": {"refractive_index_at_long_wavelengths": 1.8, "electronic_permittivity": 3.24, "refractive_index_at_589_nm": 1.82, "refractive_index_at_589_nm_by_polarisation": {"at 16° from c": 1.78, "along b": 1.84, "at 13° from a": 1.84}, "birefringence_at_long_wavelengths": 0.062, "birefringence_at_589_nm": 0.064, "abbe_number": 54, "onset_of_direct_absorption_at_1_per_μm_eV": 5.7, "onset_above_band_gap_eV": 0.67, "onset_of_direct_absorption_at_10_per_μm_eV": 6.76, "direct_absorption_at_589_nm_per_μm": 0, "efficiency_of_an_ideal_solar_cell_0.5_μm_thick_by_direct_absorption_percent": 0.0}, "structure": {"cell": {"a": 9.696, "b": 5.375, "c": 6.561, "beta": 118.63}, "sites": [["Ba", "4i", 0.2106, 0, 0.687], ["Cd", "2a", 0, 0, 0], ["B", "4i", 0.4396, 0, 0.241], ["O", "4i", 0.2816, 0, 0.1732], ["O", "8j", 0.0213, 0.278, 0.2741]], "relaxed_in": "r²SCAN", "starting_structure": "a calculated one from the Materials Project"}, "ground_state": {"method": "r²SCAN", "program": "dft", "energy_above_hull_meV_per_atom": 0, "magnetic_order": "none"}, "notes_on_the_results": {"notes": ["Every transition is moved up by 1.07 eV, which makes the least direct gap 5.04 eV, as in HSE06. That is also its band gap.", "The transition across r²SCAN's least direct gap, at Γ, is forbidden or nearly so: its Kane energy 2|p|²/m is under 0.01 eV. The first transition at that point whose mean Kane energy is 1 eV or more lies 0.63 eV higher.", "Direct absorption that is under 1 per μm, but can still matter in a thick piece, begins at the least direct gap of 5.04 eV.", "Some polarisation reaches 1 per μm at 5.57 eV, and at 6.45 eV all of them do, a spread of 0.88 eV. The first polarisation lies along b and the last at 11° from c, 90° apart.", "Up to 12 eV, the mean ε₂, smoothed, has peaks of 4.0 at 8.8 eV and 3.8 at 10.6 eV.", "The onsets share the error of HSE06's gap. In our tests on crystals other than halides to which it gave 4 to 6 eV, HSE06 missed 14 measured band gaps by 0.4 eV on average, nearly always too narrow, and 28 edges of absorption by as much, either way."]}, "run_times": {"this_property": ["HSE06 single point with band energies (11 atoms, 36 k-points, bands at 3 k-points): 15 s on 16 vCPUs (AMD EPYC).", "r²SCAN single point with independent-particle optics, 2 runs (11 atoms, 120 k-points): 15 s (1 k-point for the optics, 30 empty bands) and 6.1 min (43 empty bands) on 4 vCPUs (AMD EPYC).", "Together these used 30 vCPU-minutes."]}}